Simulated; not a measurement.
{"material": "amorphous AlGaO₃ on monolayer MoTe₂", "family": "amorphous insulators on monolayer channels", "design": {"channel": "MoTe2", "host": "Al", "guest": "Ga", "share": 0.5, "nitrogen": 0}, "what": "one cell of amorphous AlGaO₃", "formula": "Al25Ga25O75", "method": "Quenched from the melt with the learned potential PET-MAD, which also gave the vibrations, and relaxed with its cell in r²SCAN (our DFT code). The gap with vibrations is from one snapshot, so its difference from the gap at rest is noisy. A gap is at Γ. It passes over one filled level for every 20 anions, and up to as many empty ones that are spread over fewer than ten atoms. The optical permittivity is from r²SCAN in VASP.", "check_against_measurements": {"summary": "This method failed its check, against 20 barriers for holes by photoemission on MoS₂ and WS₂ of one or more layers. A change of insulator was 1.31 eV off (root mean square), where 0.5 was allowed and predicting no change gives 1.28. The values were 1.0 eV off, and the worst, one each of TiO₂ and ZnO, 2.5 eV. Three changes of channel on silica were 0.95 eV off, against 0.57. Six conduction edges by internal photoemission were from 0.4 eV too low to 1.4 eV too high. These figures are from before hydrogen was tethered to the anions in the melt. The channel's gap, which the barrier for electrons subtracts, is unchecked, as are the density, the permittivity and the bonds.", "properties": {}}, "caveats": ["By our own rule, a cell is partly crystallised if its cations' strongest Bragg peak is over half a perfect crystal's. Glassy ones have 0.15 to 0.4 of it, and some lie between.", "The hybrid's gaps of these glasses can miss those of real films by about 2 eV either way. Silica's is 9.9 eV against a measured 8.9 (Afanas'ev and Stesmans, 2000)."], "quench_ps": 14.4, "partly_crystallised": false, "density_g_cm3": 3.98, "optical_permittivity_zz": 2.988, "gap_ev": {"r2scan": 3.43, "hse06": 4.561, "dielectric_dependent_pbe0": 6.157, "dielectric_dependent_pbe0_with_vibrations": 5.914}, "cations": {"Al": {"anions_around": 4.52, "median_bond_angstrom": 1.805}, "Ga": {"anions_around": 4.44, "median_bond_angstrom": 1.869}}, "largest_force_left_ev_angstrom": 0.037, "structure_from_learned_potential": {"lattice_angstrom": [[11.478, 0.0, 0.0], [0.0, 11.478, 0.0], [0.0, 0.0, 11.478]], "sites_fractional": [["O", 0.7415, 0.7385, 0.7062], ["O", 0.547, 0.9939, 0.3052], ["Ga", 0.6638, 0.44, 0.2196], ["O", 0.6742, 0.1563, 0.9343], ["Ga", 0.865, 0.0651, 0.3656], ["O", 0.8771, 0.3347, 0.6305], ["O", 0.8233, 0.6938, 0.4814], ["Al", 0.8108, 0.2017, 0.8747], ["Al", 0.4972, 0.8671, 0.6076], ["O", 0.1144, 0.4104, 0.7083], ["O", 0.9252, 0.1305, 0.4907], ["O", 0.5394, 0.6985, 0.6589], ["Ga", 0.2533, 0.4542, 0.6263], ["Al", 0.4079, 0.6453, 0.6004], ["O", 0.6982, 0.3863, 0.0706], ["Al", 0.5183, 0.3498, 0.74], ["O", 0.349, 0.5887, 0.1243], ["Ga", 0.7555, 0.6612, 0.1303], ["O", 0.6966, 0.1733, 0.5539], ["Al", 0.0496, 0.8448, 0.6247], ["O", 0.7008, 0.7738, 0.236], ["O", 0.9947, 0.4683, 0.931], ["O", 0.5515, 0.188, 0.137], ["Al", 0.471, 0.6893, 0.1322], ["O", 0.8029, 0.3547, 0.86], ["O", 0.8033, 0.9155, 0.3766], ["Al", 0.4054, 0.8365, 0.9092], ["O", 0.8289, 0.1178, 0.7417], ["O", 0.3249, 0.1675, 0.3388], ["O", 0.6024, 0.6036, 0.0923], ["O", 0.1506, 0.8716, 0.1661], ["Al", 0.7876, 0.5484, 0.4211], ["Ga", 0.3439, 0.7672, 0.3741], ["O", 0.9486, 0.7594, 0.2699], ["O", 0.2984, 0.3149, 0.1427], ["O", 0.3198, 0.9168, 0.3197], ["Al", 0.9772, 0.6111, 0.9845], ["Ga", 0.2819, 0.9731, 0.7529], ["O", 0.916, 0.2262, 0.9831], ["O", 0.7029, 0.3934, 0.3763], ["Al", 0.3172, 0.3403, 0.9888], ["O", 0.4655, 0.4107, 0.0487], ["Ga", 0.7839, 0.9548, 0.7291], ["Ga", 0.8225, 0.8853, 0.2032], ["O", 0.503, 0.296, 0.4406], ["O", 0.8422, 0.7899, 0.0717], ["Ga", 0.5996, 0.8378, 0.3364], ["O", 0.0304, 0.8539, 0.4798], ["Ga", 0.4093, 0.0331, 0.3829], ["O", 0.2518, 0.4775, 0.9382], ["Al", 0.631, 0.0877, 0.2126], ["O", 0.3622, 0.3777, 0.7377], ["Al", 0.3881, 0.444, 0.1879], ["Ga", 0.6594, 0.2487, 0.4198], ["O", 0.5091, 0.9669, 0.9525], ["O", 0.8766, 0.5442, 0.6747], ["O", 0.9189, 0.8766, 0.6994], ["O", 0.6063, 0.8259, 0.4939], ["O", 0.059, 0.6949, 0.6822], ["O", 0.7302, 0.1531, 0.3121], ["O", 0.6476, 0.5799, 0.4793], ["Ga", 0.9423, 0.4637, 0.2655], ["Al", 0.8606, 0.3977, 0.0059], ["O", 0.291, 0.9577, 0.914], ["O", 0.9966, 0.9635, 0.9829], ["O", 0.952, 0.3583, 0.1454], ["Al", 0.9085, 0.8026, 0.4117], ["Ga", 0.093, 0.7166, 0.2166], ["O", 0.6241, 0.4122, 0.6508], ["O", 0.2349, 0.1126, 0.7091], ["O", 0.3278, 0.0528, 0.1294], ["Ga", 0.3278, 0.2278, 0.6757], ["Ga", 0.1212, 0.4043, 0.8641], ["O", 0.4085, 0.518, 0.5191], ["Al", 0.5602, 0.2587, 0.0007], ["Al", 0.2638, 0.1761, 0.1939], ["Al", 0.2498, 0.6185, 0.0034], ["O", 0.6772, 0.5522, 0.8574], ["O", 0.9193, 0.4676, 0.429], ["O", 0.4563, 0.0145, 0.5358], ["O", 0.1353, 0.4968, 0.5148], ["Ga", 0.6613, 0.9995, 0.9742], ["O", 0.5164, 0.7299, 0.9162], ["O", 0.3023, 0.425, 0.3279], ["Al", 0.8993, 0.8568, 0.9467], ["Ga", 0.7619, 0.4407, 0.7313], ["O", 0.5166, 0.4693, 0.2755], ["Al", 0.0421, 0.2519, 0.0632], ["Ga", 0.0517, 0.9944, 0.1247], ["O", 0.2692, 0.7223, 0.8892], ["O", 0.3809, 0.7777, 0.5265], ["O", 0.2178, 0.6853, 0.3299], ["Ga", 0.5417, 0.4638, 0.4467], ["O", 0.4148, 0.8797, 0.7425], ["O", 0.7899, 0.5479, 0.2594], ["O", 0.1599, 0.2809, 0.9619], ["O", 0.076, 0.5445, 0.2537], ["O", 0.1829, 0.864, 0.6965], ["O", 0.631, 0.9596, 0.6786], ["O", 0.286, 0.6105, 0.6826], ["O", 0.1065, 0.6558, 0.0583], ["Al", 0.3499, 0.3036, 0.4127], ["Al", 0.1993, 0.7171, 0.7499], ["Al", 0.5986, 0.4827, 0.9765], ["O", 0.9287, 0.013, 0.2246], ["Ga", 0.5734, 0.0957, 0.6205], ["O", 0.5722, 0.3587, 0.8798], ["O", 0.4769, 0.7355, 0.2849], ["O", 0.4071, 0.2179, 0.945], ["O", 0.2763, 0.3036, 0.5431], ["O", 0.7693, 0.9189, 0.8861], ["O", 0.1148, 0.1479, 0.1547], ["O", 0.3863, 0.8116, 0.0804], ["Al", 0.6819, 0.7086, 0.5609], ["Al", 0.8474, 0.1905, 0.6033], ["O", 0.7091, 0.9896, 0.1268], ["O", 0.9402, 0.7203, 0.8831], ["Al", 0.2992, 0.9058, 0.1642], ["Ga", 0.3872, 0.0669, 0.9789], ["Ga", 0.9009, 0.6954, 0.7275], ["Ga", 0.6177, 0.6888, 0.8056], ["Ga", 0.9891, 0.4493, 0.59], ["Ga", 0.1848, 0.5294, 0.3692], ["O", 0.8506, 0.5567, 0.0499], ["O", 0.489, 0.2008, 0.6991]]}, "structure_after_r2scan": {"lattice_angstrom": [[11.257, 0.197, -0.115], [0.197, 11.547, -0.087], [-0.115, -0.087, 11.618]], "sites_fractional": [["O", 0.7418, 0.7309, 0.7026], ["O", 0.55, 0.9968, 0.3042], ["Ga", 0.6651, 0.4384, 0.2156], ["O", 0.6752, 0.1568, 0.9362], ["Ga", 0.8662, 0.0548, 0.3724], ["O", 0.8815, 0.3294, 0.6272], ["O", 0.8201, 0.6871, 0.4751], ["Al", 0.8107, 0.2008, 0.8762], ["Al", 0.495, 0.8711, 0.6084], ["O", 0.116, 0.4104, 0.7061], ["O", 0.9291, 0.1142, 0.4995], ["O", 0.5385, 0.6989, 0.6541], ["Ga", 0.2547, 0.46, 0.6275], ["Al", 0.4024, 0.6524, 0.5991], ["O", 0.6991, 0.3857, 0.0674], ["Al", 0.5196, 0.35, 0.7405], ["O", 0.3451, 0.5906, 0.1281], ["Ga", 0.7521, 0.6607, 0.1289], ["O", 0.698, 0.1741, 0.5526], ["Al", 0.0463, 0.8422, 0.6252], ["O", 0.6967, 0.7778, 0.2261], ["O", 0.9911, 0.4699, 0.9268], ["O", 0.5561, 0.1934, 0.1389], ["Al", 0.4693, 0.6869, 0.1445], ["O", 0.8037, 0.3518, 0.8577], ["O", 0.7956, 0.9095, 0.3752], ["Al", 0.4081, 0.8383, 0.9129], ["O", 0.8287, 0.1179, 0.7441], ["O", 0.3257, 0.1705, 0.3363], ["O", 0.598, 0.6019, 0.0914], ["O", 0.1532, 0.8693, 0.1648], ["Al", 0.7862, 0.5399, 0.4174], ["Ga", 0.3447, 0.773, 0.3769], ["O", 0.9474, 0.7595, 0.2695], ["O", 0.2955, 0.3155, 0.1423], ["O", 0.32, 0.9203, 0.3184], ["Al", 0.972, 0.611, 0.9858], ["Ga", 0.2773, 0.9773, 0.7554], ["O", 0.9175, 0.2261, 0.9841], ["O", 0.709, 0.3902, 0.3682], ["Al", 0.3165, 0.3403, 0.9908], ["O", 0.4629, 0.4091, 0.0518], ["Ga", 0.7826, 0.9581, 0.7322], ["Ga", 0.8269, 0.8802, 0.2012], ["O", 0.5046, 0.3044, 0.4368], ["O", 0.8452, 0.7836, 0.069], ["Ga", 0.6094, 0.8432, 0.3397], ["O", 0.0264, 0.8466, 0.4816], ["Ga", 0.4102, 0.0348, 0.3809], ["O", 0.2505, 0.478, 0.9383], ["Al", 0.6337, 0.0889, 0.2141], ["O", 0.3617, 0.381, 0.7341], ["Al", 0.3841, 0.4444, 0.1884], ["Ga", 0.6644, 0.2525, 0.4203], ["O", 0.5106, 0.9658, 0.9563], ["O", 0.8785, 0.5396, 0.6731], ["O", 0.9145, 0.874, 0.6977], ["O", 0.6032, 0.8236, 0.4944], ["O", 0.0604, 0.6948, 0.683], ["O", 0.7331, 0.1491, 0.3171], ["O", 0.6464, 0.5726, 0.4802], ["Ga", 0.9467, 0.4641, 0.2635], ["Al", 0.8612, 0.3979, 0.0028], ["O", 0.289, 0.959, 0.9149], ["O", 0.9907, 0.9612, 0.9885], ["O", 0.959, 0.3629, 0.1409], ["Al", 0.9049, 0.7947, 0.4114], ["Ga", 0.0953, 0.7168, 0.2163], ["O", 0.6242, 0.41, 0.6542], ["O", 0.2334, 0.1203, 0.7172], ["O", 0.3322, 0.0518, 0.1298], ["Ga", 0.3252, 0.2303, 0.6745], ["Ga", 0.1204, 0.4049, 0.8606], ["O", 0.3994, 0.5287, 0.5122], ["Al", 0.5608, 0.2619, 0.0034], ["Al", 0.2669, 0.1773, 0.1922], ["Al", 0.2483, 0.6188, 0.0038], ["O", 0.6773, 0.5486, 0.8567], ["O", 0.9235, 0.4601, 0.426], ["O", 0.4535, 0.0187, 0.5334], ["O", 0.136, 0.503, 0.5166], ["Ga", 0.6638, 0.0021, 0.9765], ["O", 0.5187, 0.7294, 0.9077], ["O", 0.302, 0.4248, 0.3272], ["Al", 0.8988, 0.8527, 0.9481], ["Ga", 0.7656, 0.438, 0.7299], ["O", 0.5161, 0.4757, 0.2723], ["Al", 0.0467, 0.2537, 0.0606], ["Ga", 0.0507, 0.9957, 0.1272], ["O", 0.2666, 0.7233, 0.8952], ["O", 0.3729, 0.7859, 0.5296], ["O", 0.2198, 0.6884, 0.3325], ["Ga", 0.5321, 0.47, 0.4384], ["O", 0.4145, 0.8843, 0.7423], ["O", 0.7889, 0.5474, 0.258], ["O", 0.1609, 0.2823, 0.9589], ["O", 0.0768, 0.5488, 0.2583], ["O", 0.1775, 0.8666, 0.7037], ["O", 0.63, 0.9619, 0.6749], ["O", 0.2891, 0.6145, 0.6874], ["O", 0.1032, 0.6541, 0.0604], ["Al", 0.3479, 0.3039, 0.4125], ["Al", 0.1994, 0.7207, 0.7562], ["Al", 0.5966, 0.4843, 0.9738], ["O", 0.9335, 0.005, 0.234], ["Ga", 0.5742, 0.0981, 0.6145], ["O", 0.5668, 0.3597, 0.882], ["O", 0.4804, 0.7369, 0.2923], ["O", 0.4079, 0.2169, 0.9468], ["O", 0.2764, 0.3044, 0.5412], ["O", 0.7679, 0.9177, 0.8848], ["O", 0.116, 0.1474, 0.1516], ["O", 0.3931, 0.8108, 0.0826], ["Al", 0.6796, 0.7031, 0.559], ["Al", 0.8514, 0.1853, 0.6066], ["O", 0.7147, 0.9914, 0.1273], ["O", 0.9396, 0.717, 0.8813], ["Al", 0.3029, 0.9065, 0.164], ["Ga", 0.3855, 0.0681, 0.9793], ["Ga", 0.9025, 0.6905, 0.7265], ["Ga", 0.6186, 0.6846, 0.7997], ["Ga", 0.9906, 0.4441, 0.5869], ["Ga", 0.1885, 0.5361, 0.3751], ["O", 0.8474, 0.555, 0.0495], ["O", 0.4906, 0.2028, 0.6976]]}, "run_times": ["r²SCAN and HSE06 on the channel in our DFT code, 2 runs (3 to 12 atoms): 17 to 235 s each on 16 vCPUs (AMD EPYC, Intel Xeon).", "melt, quench and vibrations of the glass with PET-MAD, 6 runs (125 atoms): 2,563 to 3,198 s each on 4 vCPUs (AMD EPYC).", "r²SCAN relaxation of the glass in our DFT code, 6 runs (125 atoms): 83 to 258 s each on 16 vCPUs (AMD EPYC).", "levels of the glass in our DFT code, once with HSE06 and twice with dielectric-dependent PBE0, 6 runs (125 atoms): 264 to 330 s each on 16 vCPUs (AMD EPYC).", "melt and quench of the film with PET-MAD, 16 runs (182 atoms): 2,465 to 5,825 s each on 4 vCPUs (AMD EPYC).", "relaxation of the sheet on the film with PET-MAD and D3, 16 runs (218 atoms): 410 to 1,453 s each on 4 vCPUs (AMD EPYC).", "r²SCAN+rVV10 relaxation of the stack in our DFT code, 16 runs (218 atoms): 96 to 310 s each on 16 vCPUs (AMD EPYC, Intel Xeon)."]}